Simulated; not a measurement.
{"formula": "Zr2RhGa2", "space_group": "P4/mbm", "property": "optical response and colour of a metal", "method": {"name": "r²SCAN", "program": "dft", "known_error": "In our tests on 21 metals, its reflectance near 633 nm missed the measured one by 4 percentage points in the median, but by 19 to 28 in copper, TiN and AuAl₂, and in an earlier test by 38 in VN."}, "notes": ["The spectrum is that of independent particles, without local fields or spin–orbit coupling. The free electrons' damping isn't calculated, but taken as 0.1 eV. The transitions between bands are smeared by 0.1 eV, and their lifetimes, which would smooth peaks and dips, are left out.", "A reflectance is a flat surface's at normal incidence, and the colour is that of its mirror reflection in daylight. They and ε are means over polarisations. The film is free-standing and has that mean ε, and the sunlight is AM1.5G. The sphere is far smaller than the wavelength, and a value for a range is a mean over photon energy. The dip is the lowest clear local minimum from 390 to 750 nm, and its place is only rough.", "The lowest plasmon is taken as the first energy at which ε₁ rises through zero with an ε₂ under 2, or under 5 if that zero is sharp. The strongest peak of energy loss can lie far higher. Over 8 eV ε₁ often grazes zero, so the plasmon can be many eV wide, and another zero could have counted. Its energy hasn't been tested against measurement."], "values": {"unscreened_plasma_energy_of_free_electrons_eV": 3.04, "least_unscreened_plasma_energy_over_polarisations_eV": 2.68, "polarisation_of_plasmon_and_onset": "along c", "lowest_plasmon_eV": 15.54, "interband_onset_eV": null, "reflectance_percent": {"450 nm": 53, "550 nm": 52, "633 nm": 48, "650 nm": 48}, "permittivity_at_633_nm": {"ε1": 10, "ε2": 20}, "dip_in_reflectance": {"wavelength_nm": 660, "reflectance_percent": 48}, "interband_ε2": {"0.5 eV": 34, "0.75 eV": 30, "1 eV": 28, "1.25 eV": 28, "1.5 eV": 21, "2 eV": 21, "3 eV": 14, "5 eV": 7.3}, "colour_CIELAB": {"L*": 77, "a*": -3, "b*": -1, "C*": 3}, "sunlight_absorbed_by_an_opaque_piece_percent": 47, "daylight_through_a_10_nm_film_percent": 19, "width_of_hyperbolic_range_eV": 0.0, "absorption_of_a_small_sphere_in_water_um2_per_um3": {"400 to 700 nm": 12, "700 to 1350 nm": 5.3}, "mean_interband_ε2_from_800_to_2500_nm": 28}, "structure": {"cell": {"a": 6.608, "c": 4.035}, "sites": [["Zr", "4g", 0.1725, 0.6725, 0], ["Rh", "2b", 0, 0, 0.5], ["Ga", "4h", 0.366, 0.866, 0.5]], "relaxed_in": "r²SCAN", "starting_structure": "a calculated one from the Alexandria database"}, "ground_state": {"method": "r²SCAN", "program": "dft", "energy_above_hull_meV_per_atom": 39, "magnetic_order": "none"}, "notes_on_the_results": {"notes": ["The free electrons' plasma energy is 3.04 eV (2.7 across c and 3.7 along c). The plasmon is given for light polarised along c, where the crystal conducts best. That polarisation's ε₁ first rises through zero at 1.70 eV, but with an ε₂ of 12 that is too damped to count as a plasmon. The lowest zero that is sharp, or has little loss, is the plasmon at 15.54 eV.", "Up to 8 eV, the mean ε₂ of the transitions between bands has local peaks of 25 at 2.2 eV and 11 at 6.5 eV. For light polarised along c, the ε₂ of the transitions between bands is already over 1 at 0.3 eV, the lowest energy that is looked at, so no onset is given. A clear window, in which it stays under 1 just above the plasmon, is looked for only where the plasmon lies under 5 eV.", "At 633 nm, by axis, ε is 13 + 25i across c and 4.2 + 11i along c. Depending on the polarisation, it reflects 52% across c and 38% along c, a contrast of 14 points.", "The absorption of a small sphere of it in water has no strong, clear peak between 0.5 and 5 eV, but rises to 67 μm² per μm³ by 5 eV. The sphere's plasmon needs ε₁ near −3.5 and a small ε₂.", "From 2.35 eV to 3.88 eV, ε₁ is negative for one polarisation and positive for another, and that is the widest of several such stretches. But to count as hyperbolic it has to be larger in size than ε₂ in both, and no such range is 0.05 eV wide. Within that stretch it comes nearest at 2.68 eV, where ε is −4.5 + 19i across c and 8.1 + 14i along c."]}, "run_times": {"this_property": ["r²SCAN single point with independent-particle optics (10 atoms, 350 k-points, 175-point k-mesh for the optics, 152 bands, k·p interpolation between the k-points): 84 s on 4 vCPUs (AMD EPYC)."]}}